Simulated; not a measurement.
{"material": "amorphous Ge₃₁As₂₈Se₄₁", "family": "infrared chalcogenide glasses", "design": {"base": "Se", "second": "As", "second_percent": 28, "third": "Ge", "third_percent": 31, "fourth": null, "fourth_percent": 0}, "nominal_atomic_percent": {"As": 28.0, "Ge": 31.0, "Se": 41.0}, "method": "One cell of this glass, which learned potentials quenched from the melt and DFT then relaxed. One cell's values scatter about the glass's. The melts were cooled under a load, which was chosen to bring six trial glasses near their measured densities. So fast a quench leaves more disorder than a real glass has, and the composition may really crystallise or unmix. VASP then calculated the cells in r²SCAN+rVV10 at one k-point, without spin. A cell counts as relaxed if no force is over 0.15 eV/Å. A learned potential proposes how the ions follow a strain or a field, and directions in which it slides are pinned. That can leave one cell's modulus a fifth too high. The moduli are Voigt's averages, an upper bound. Neighbours are counted within 0.4 Å of the sum of their covalent radii but not across four-membered rings, and their means are over the atoms. The mean bond length averages each kind of bond's median. The formation energy is from the elements' crystals and molecules, whose runs had their own cutoff and k-meshes, with no correction. The electrons' responses are plain r²SCAN's. The spectrum is of independent electrons on a finer mesh, with the empty bands raised by HSE06's shift. Tauc's line is fitted where α is 100,000 to 400,000 per cm. The index is at 1550 nm, from that spectrum alone. The index leaves out the defects' absorption, below the Tauc gap or under 0.25 eV in r²SCAN. A nearly gapless cell's index can be a fifth from the others'.", "check_against_measurements": {"summary": "Against measurements on chalcogenide films and glasses, this method's mean error, and its root-mean-square error in a change, were: density 3% low and 4% (32 cases, and 1 with no value); Young's modulus 14% low and 20% (32 cases); index 7% high and 11% (18 cases); dielectric constant κ 4% high and 24% (8 cases, and 2 with no value); Tauc gap 22% low and 29% (27 cases). Over amorphous materials of all sorts, they were 1% high and 2% for 50 bond lengths, and 1% high and 13% for 53 coordination numbers. Between like materials the Tauc gap did no better than predicting no change. There were too few cases to judge dielectric constant κ. No formation energy or thermal conductivity was compared.", "properties": {"density": {"bar": "met", "least_change_taken_as_resolved": "10%"}, "Young's modulus": {"bar": "missed, with an error in a change of 20%, against a bar of 13% and 44% for predicting no change", "least_change_taken_as_resolved": "22%"}, "refractive index": {"bar": "missed, with an error in a change of 11%, against a bar of 3.5% and 22% for predicting no change", "least_change_taken_as_resolved": "13%"}, "mean bond length": {"bar": "missed, with an error in a change of 2.7% among films, against a bar of 2% and 22% for predicting no change", "least_change_taken_as_resolved": "4%"}, "mean coordination number": {"bar": "missed, with an error in a change of 13% (15% among films), against a bar of 10% and 69% for predicting no change", "least_change_taken_as_resolved": "17%"}}, "failed": {"Tauc gap, between like materials": "an error in a change of 29%, against a bar of 9% and 24% for predicting no change"}}, "atoms_in_the_cell": {"As": 28, "Ge": 31, "Se": 41}, "density_g_per_cm3": 4.652, "youngs_modulus_gpa": 28.216, "mean_coordination": 2.92, "mean_bond_length_angstrom": 2.443, "formation_energy_ev_per_atom": -0.074, "static_dielectric_constant": 13.792, "refractive_index": 3.271, "tauc_gap_ev": 1.018, "bulk_modulus_gpa": 21.105, "shear_modulus_gpa": 11.046, "electronic_dielectric_constant": 9.827, "hse06_gap_between_levels_at_gamma_ev": 0.94, "failures": [], "structure_from_the_learned_potential": {"cubic_cell_side_angstrom": 13.932, "positions_angstrom": {"As": [[10.06, 10.716, 2.69], [7.201, 2.897, 2.158], [0.093, 10.263, 3.596], [11.959, 2.919, 3.843], [11.139, 12.773, 3.604], [10.599, 5.701, 10.365], [7.361, 6.386, 8.608], [1.492, 5.825, 2.305], [9.558, 13.311, 5.415], [7.298, 0.866, 0.766], [10.202, 4.928, 6.946], [3.834, 2.636, 6.565], [10.794, 5.799, 12.746], [13.9, 3.49, 5.32], [9.378, 11.714, 0.481], [12.914, 11.864, 5.074], [12.638, 8.575, 10.473], [12.167, 7.757, 0.83], [1.341, 3.558, 3.235], [5.052, 6.681, 9.588], [6.949, 3.987, 6.295], [8.475, 5.664, 5.288], [6.142, 3.38, 12.138], [11.077, 0.716, 6.931], [1.052, 12.723, 0.465], [8.355, 4.1, 8.404], [7.166, 12.994, 2.446], [6.931, 11.4, 0.547]], "Ge": [[4.03, 4.343, 9.421], [12.736, 10.395, 8.786], [13.897, 9.701, 12.353], [5.11, 13.819, 3.57], [8.868, 7.319, 10.325], [6.649, 4.487, 0.351], [2.663, 7.046, 4.179], [3.774, 12.611, 6.609], [12.251, 9.959, 1.901], [3.813, 9.256, 3.741], [13.351, 8.119, 4.624], [2.329, 0.737, 6.911], [10.395, 2.772, 5.756], [3.461, 9.387, 11.193], [4.896, 2.255, 2.814], [3.502, 3.561, 4.351], [11.62, 3.493, 12.715], [3.393, 1.544, 10.454], [10.498, 0.891, 10.471], [9.087, 0.362, 12.636], [11.564, 10.437, 6.564], [5.25, 1.442, 13.399], [13.321, 1.477, 0.292], [6.79, 9.055, 1.468], [4.747, 7.921, 0.502], [8.472, 6.083, 13.7], [6.289, 10.975, 9.017], [13.123, 6.554, 2.762], [2.574, 11.125, 4.951], [9.674, 11.125, 10.765], [2.238, 8.837, 9.126]], "Se": [[8.078, 2.173, 5.292], [9.25, 1.09, 8.424], [3.883, 7.731, 7.752], [0.436, 0.211, 12.536], [0.325, 1.107, 5.615], [3.484, 7.371, 12.465], [9.403, 9.361, 9.193], [5.613, 10.25, 11.31], [1.901, 11.026, 11.998], [0.404, 7.811, 13.73], [0.121, 0.28, 2.152], [9.896, 9.941, 12.84], [7.596, 7.517, 6.537], [11.774, 12.232, 10.178], [4.178, 12.219, 8.901], [4.472, 5.667, 4.838], [0.546, 7.243, 9.755], [3.215, 9.482, 1.444], [10.886, 1.695, 0.258], [4.846, 5.697, 1.381], [8.742, 7.631, 1.614], [3.017, 12.791, 3.204], [5.312, 2.281, 9.235], [8.449, 2.653, 11.809], [7.84, 12.549, 10.592], [2.451, 4.262, 7.641], [4.294, 13.806, 11.901], [6.216, 9.107, 3.786], [2.867, 3.692, 11.427], [1.104, 10.727, 8.167], [13.737, 3.757, 13.875], [7.287, 7.369, 12.08], [12.852, 11.378, 13.902], [9.369, 11.314, 6.712], [11.265, 5.102, 3.135], [1.109, 7.241, 6.005], [3.481, 2.037, 0.911], [12.184, 2.639, 10.536], [11.299, 8.214, 5.782], [5.788, 13.655, 5.842], [1.515, 0.834, 9.177]]}}, "structure_relaxed_by_dft": {"cubic_cell_side_angstrom": 13.939, "positions_angstrom": {"As": [[10.004, 10.717, 2.66], [7.229, 3.0, 2.246], [0.08, 10.311, 3.521], [12.058, 2.923, 3.854], [11.111, 12.788, 3.52], [10.543, 5.594, 10.304], [7.319, 6.352, 8.53], [1.548, 5.817, 2.278], [9.578, 13.319, 5.379], [7.377, 0.973, 0.836], [10.222, 4.893, 7.027], [3.869, 2.67, 6.653], [10.83, 5.738, 12.659], [0.001, 3.542, 5.402], [9.359, 11.744, 0.434], [12.897, 11.924, 4.98], [12.584, 8.561, 10.401], [12.138, 7.729, 0.793], [1.351, 3.584, 3.283], [5.077, 6.718, 9.624], [7.01, 4.035, 6.088], [8.616, 5.716, 5.247], [6.101, 3.442, 12.181], [11.132, 0.675, 6.92], [1.032, 12.616, 0.463], [8.243, 4.037, 8.312], [7.246, 13.038, 2.471], [6.894, 11.504, 0.525]], "Ge": [[4.054, 4.352, 9.5], [12.736, 10.397, 8.713], [13.795, 9.71, 12.321], [5.223, 13.853, 3.66], [8.844, 7.243, 10.282], [6.674, 4.536, 0.382], [2.711, 7.091, 4.131], [3.825, 12.586, 6.652], [12.199, 9.929, 1.888], [3.814, 9.353, 3.785], [13.395, 8.145, 4.573], [2.383, 0.729, 6.983], [10.471, 2.767, 5.758], [3.403, 9.411, 11.222], [4.961, 2.277, 2.926], [3.502, 3.577, 4.429], [11.634, 3.398, 12.711], [3.422, 1.521, 10.554], [10.507, 0.752, 10.454], [8.969, 0.393, 12.597], [11.553, 10.484, 6.489], [5.294, 1.495, 13.486], [13.28, 1.396, 0.315], [6.764, 9.158, 1.435], [4.725, 7.994, 0.52], [8.52, 6.098, 13.708], [6.268, 10.862, 9.127], [13.17, 6.549, 2.721], [2.537, 11.221, 4.974], [9.621, 11.101, 10.716], [2.256, 8.857, 9.124]], "Se": [[8.177, 2.149, 5.245], [9.272, 1.043, 8.392], [3.859, 7.662, 7.751], [0.419, 0.139, 12.569], [0.384, 1.141, 5.656], [3.445, 7.399, 12.496], [9.398, 9.305, 9.164], [5.52, 10.312, 11.461], [1.755, 11.058, 11.846], [0.374, 7.855, 13.729], [0.14, 0.198, 2.154], [9.815, 9.937, 12.801], [7.576, 7.513, 6.469], [11.746, 12.235, 10.211], [4.239, 12.253, 8.966], [4.489, 5.697, 4.872], [0.556, 7.275, 9.79], [3.162, 9.515, 1.484], [10.844, 1.636, 0.258], [4.848, 5.762, 1.377], [8.734, 7.754, 1.556], [3.079, 12.911, 3.296], [5.314, 2.267, 9.277], [8.393, 2.654, 11.733], [7.778, 12.515, 10.523], [2.437, 4.245, 7.745], [4.333, 13.818, 12.033], [6.241, 9.313, 3.754], [2.931, 3.694, 11.546], [1.073, 10.654, 8.021], [13.726, 3.679, 13.919], [7.26, 7.264, 12.037], [12.777, 11.376, 13.917], [9.346, 11.33, 6.68], [11.31, 5.094, 3.138], [1.136, 7.25, 5.962], [3.523, 2.009, 1.037], [12.269, 2.411, 10.585], [11.342, 8.229, 5.749], [5.852, 13.666, 5.943], [1.565, 0.809, 9.265]]}}, "run_times": ["melt and quench on a learned NEP in LAMMPS, and an anneal on PET-MAD-S 1.6, 6 runs (100 atoms): 969 to 1,004 s each on 4 vCPUs (AMD EPYC).", "r²SCAN+rVV10 relaxation in VASP, 6 runs (100 atoms): 350 to 1,222 s each on 16 vCPUs (AMD EPYC, Intel Xeon).", "r²SCAN response to a field in VASP, 4 runs (100 atoms): 1,641 to 2,523 s each on 16 vCPUs (AMD EPYC, Intel Xeon).", "r²SCAN+rVV10 force constants in VASP, 4 runs (100 atoms): 424 to 540 s each on 16 vCPUs (AMD EPYC, Intel Xeon).", "r²SCAN+rVV10 elastic constants in VASP, 6 runs (100 atoms): 616 to 1,105 s each on 16 vCPUs (AMD EPYC, Intel Xeon).", "HSE06 levels in VASP, 4 runs (100 atoms): 119 to 203 s each on 16 vCPUs (AMD EPYC, Intel Xeon).", "r²SCAN optical spectrum in VASP, 4 runs (100 atoms): 379 to 738 s each on 16 vCPUs (AMD EPYC)."]}